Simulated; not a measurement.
{"material": "amorphous Hf₅₅Al₃₇Ti₈ oxide", "family": "amorphous high-κ oxides", "design": {"base": "Hf", "second": "Al", "second_percent": 37, "third": "Ti", "third_percent": 8, "fourth": null, "fourth_percent": 0, "nitrogen": 0}, "nominal_atomic_percent": {"Al": 13.14, "Hf": 19.54, "O": 64.48, "Ti": 2.84}, "method": "One cell of this glass, which learned potentials quenched from the melt and DFT then relaxed. One cell's values scatter about the glass's. Springs kept the hot anions from pairing. So fast a quench leaves more disorder than a real glass has, and the composition may really crystallise or unmix. VASP then calculated the cells in r²SCAN+rVV10 at one k-point, without spin. A cell counts as relaxed if no force is over 0.15 eV/Å. A learned potential proposes how the ions follow a strain or a field, and directions in which it slides are pinned. That can leave one cell's modulus a fifth too high. The moduli are Voigt's averages, an upper bound. Neighbours are counted within 1.32 times the cation's usual distance to its three nearest anions, and their means are over the cations. The mean bond length averages each kind of bond's median. The formation energy is from the elements' crystals and molecules, whose runs had their own cutoff and k-meshes, with no correction. The electrons' responses are plain r²SCAN's. The spectrum is of independent electrons on a finer mesh, with the empty bands raised by HSE06's shift. Tauc's line is fitted where α is 30,000 to 200,000 per cm, and no gap is given where it ends well below the cells' lowest transitions. The index is at 633 nm, from ε∞ in a finite field, with that spectrum's dispersion.", "check_against_measurements": {"summary": "Against measurements on dense films and bulk glasses of oxides and oxynitrides, this method's mean error, and its root-mean-square error in a change, were: density 1% low and 5% (45 cases); Young's modulus 18% low and 21% (29 cases); index 1% high and 3% (34 cases); dielectric constant κ 3% low and 37% (76 cases); Tauc gap 13% low and 23% (31 cases, and 1 with no value). Over amorphous materials of all sorts, they were 1% high and 2% for 50 bond lengths, and 1% high and 13% for 53 coordination numbers. No formation energy or thermal conductivity was compared.", "properties": {"density": {"bar": "met", "least_change_taken_as_resolved": "12%"}, "Young's modulus": {"bar": "missed, with an error in a change of 21% (23% among films), against a bar of 11% and 64% for predicting no change", "least_change_taken_as_resolved": "26%"}, "refractive index": {"bar": "missed, with an error in a change of 4.1% among films, against a bar of 3.5% and 19% for predicting no change", "least_change_taken_as_resolved": "7%"}, "dielectric constant κ": {"bar": "missed, with an error in a change of 37% (45% among films), against a bar of 15% and 90% for predicting no change", "least_change_taken_as_resolved": "57%"}, "Tauc gap": {"bar": "missed, with an error in a change of 23%, against a bar of 9% and 39% for predicting no change", "least_change_taken_as_resolved": "26%"}, "mean bond length": {"bar": "missed, with an error in a change of 2.7% among films, against a bar of 2% and 22% for predicting no change", "least_change_taken_as_resolved": "4%"}, "mean coordination number": {"bar": "missed, with an error in a change of 13% (15% among films), against a bar of 10% and 69% for predicting no change", "least_change_taken_as_resolved": "17%"}}}, "atoms_in_the_cell": {"Al": 14, "Hf": 20, "O": 67, "Ti": 3}, "density_g_per_cm3": 7.16, "youngs_modulus_gpa": 150.602, "mean_coordination": 5.757, "mean_bond_length_angstrom": 2.003, "formation_energy_ev_per_atom": -3.511, "static_dielectric_constant": 16.134, "refractive_index": 2.0, "tauc_gap_ev": 4.64, "bulk_modulus_gpa": 132.005, "shear_modulus_gpa": 57.488, "electronic_dielectric_constant": 3.891, "hse06_gap_between_levels_at_gamma_ev": 4.547, "failures": [], "structure_from_the_learned_potential": {"cubic_cell_side_angstrom": 10.623, "positions_angstrom": {"Al": [[9.727, 9.657, 1.72], [2.687, 6.147, 8.397], [9.851, 5.758, 5.077], [1.012, 1.24, 2.021], [5.069, 7.365, 3.926], [7.316, 10.283, 6.262], [8.738, 1.736, 3.275], [3.175, 9.289, 1.834], [8.368, 5.481, 0.081], [0.948, 7.572, 3.481], [0.759, 2.816, 4.665], [10.497, 4.281, 2.471], [0.788, 1.271, 9.312], [8.025, 4.936, 7.322]], "Hf": [[3.942, 0.588, 7.728], [2.965, 7.711, 5.952], [0.157, 4.25, 9.582], [10.411, 0.777, 6.304], [4.628, 8.421, 10.15], [5.633, 4.007, 9.117], [6.258, 2.505, 5.96], [6.007, 7.516, 7.5], [1.259, 8.846, 9.448], [5.278, 2.214, 2.872], [8.311, 1.687, 8.789], [7.508, 4.482, 3.641], [6.265, 9.876, 2.948], [2.375, 3.745, 7.044], [8.401, 8.784, 9.737], [3.027, 2.846, 10.538], [2.991, 10.482, 4.49], [5.739, 0.858, 10.612], [5.542, 5.371, 1.441], [2.351, 6.101, 1.258]], "O": [[8.662, 6.237, 3.875], [8.898, 3.37, 2.618], [5.132, 7.712, 5.694], [4.85, 0.621, 4.0], [2.818, 9.271, 0.063], [5.849, 0.632, 6.705], [3.501, 9.768, 6.354], [7.168, 2.21, 4.146], [10.117, 9.387, 6.094], [8.314, 1.088, 6.742], [1.478, 1.447, 0.354], [2.003, 6.91, 9.952], [2.345, 3.793, 4.939], [1.159, 5.159, 8.093], [6.324, 3.682, 2.151], [0.529, 6.922, 5.184], [8.9, 4.92, 8.959], [7.477, 8.87, 7.314], [8.743, 7.223, 0.356], [8.007, 9.275, 1.564], [4.009, 2.426, 6.823], [1.577, 7.9, 7.517], [7.62, 0.061, 9.746], [0.588, 2.741, 6.587], [4.303, 8.936, 3.308], [0.848, 5.852, 2.603], [9.916, 0.682, 2.238], [7.593, 5.727, 1.818], [7.406, 10.066, 4.536], [9.957, 8.128, 8.625], [4.208, 1.716, 1.237], [2.015, 7.947, 2.07], [2.248, 0.044, 2.539], [3.684, 4.578, 8.632], [9.895, 4.776, 0.731], [4.478, 2.006, 9.314], [1.75, 4.389, 0.292], [4.304, 6.954, 0.973], [9.156, 6.225, 6.639], [3.526, 4.67, 2.422], [4.993, 3.42, 4.6], [9.828, 1.672, 4.632], [10.028, 8.297, 2.812], [7.08, 3.18, 7.754], [1.784, 2.706, 8.85], [5.609, 5.677, 3.63], [1.912, 8.783, 4.557], [1.592, 1.075, 5.081], [6.863, 2.471, 10.082], [3.357, 6.656, 4.175], [2.008, 0.011, 8.585], [4.979, 10.168, 9.112], [6.52, 7.949, 9.543], [10.125, 0.496, 8.34], [10.388, 9.501, 0.086], [5.1, 9.691, 1.075], [6.586, 7.857, 3.022], [4.541, 4.148, 0.246], [10.384, 4.293, 4.404], [6.693, 0.994, 1.935], [0.973, 2.816, 2.775], [7.629, 4.267, 5.658], [6.626, 5.29, 10.283], [3.058, 5.761, 6.565], [6.41, 5.622, 7.687], [4.095, 7.5, 8.325], [9.936, 2.446, 9.689]], "Ti": [[3.697, 4.816, 4.211], [10.38, 7.807, 6.824], [8.287, 7.413, 2.341]]}}, "structure_relaxed_by_dft": {"cubic_cell_side_angstrom": 10.619, "positions_angstrom": {"Al": [[9.717, 9.665, 1.713], [2.677, 6.153, 8.395], [9.843, 5.753, 5.076], [1.018, 1.242, 2.014], [5.071, 7.357, 3.926], [7.324, 10.264, 6.277], [8.747, 1.749, 3.264], [3.184, 9.296, 1.823], [8.37, 5.481, 0.08], [0.95, 7.581, 3.472], [0.766, 2.817, 4.667], [10.499, 4.286, 2.476], [0.779, 1.271, 9.31], [8.025, 4.927, 7.319]], "Hf": [[3.958, 0.589, 7.721], [2.968, 7.709, 5.947], [0.163, 4.247, 9.581], [10.414, 0.792, 6.306], [4.612, 8.402, 10.151], [5.628, 3.998, 9.106], [6.269, 2.488, 5.952], [6.007, 7.507, 7.509], [1.251, 8.853, 9.435], [5.27, 2.211, 2.86], [8.301, 1.691, 8.794], [7.492, 4.482, 3.642], [6.257, 9.868, 2.952], [2.38, 3.751, 7.042], [8.391, 8.792, 9.72], [3.029, 2.852, 10.522], [2.993, 10.475, 4.489], [5.729, 0.851, 10.603], [5.552, 5.367, 1.429], [2.351, 6.101, 1.261]], "O": [[8.655, 6.233, 3.876], [8.899, 3.386, 2.617], [5.142, 7.695, 5.699], [4.844, 0.628, 4.005], [2.806, 9.273, 0.05], [5.857, 0.614, 6.722], [3.51, 9.756, 6.349], [7.169, 2.197, 4.128], [10.119, 9.389, 6.098], [8.309, 1.087, 6.738], [1.477, 1.448, 0.346], [2.01, 6.913, 9.951], [2.356, 3.785, 4.942], [1.154, 5.165, 8.091], [6.321, 3.679, 2.149], [0.518, 6.929, 5.17], [8.898, 4.917, 8.954], [7.491, 8.86, 7.342], [8.728, 7.229, 0.353], [7.997, 9.279, 1.564], [4.035, 2.44, 6.823], [1.579, 7.893, 7.515], [7.601, 0.061, 9.743], [0.582, 2.749, 6.589], [4.306, 8.932, 3.32], [0.846, 5.86, 2.602], [9.911, 0.696, 2.228], [7.596, 5.72, 1.818], [7.383, 10.028, 4.556], [9.954, 8.126, 8.618], [4.194, 1.726, 1.232], [2.029, 7.95, 2.069], [2.249, 0.052, 2.539], [3.67, 4.577, 8.643], [9.899, 4.784, 0.731], [4.475, 1.998, 9.301], [1.751, 4.39, 0.299], [4.301, 6.946, 0.984], [9.145, 6.221, 6.637], [3.528, 4.652, 2.416], [5.018, 3.427, 4.59], [9.828, 1.677, 4.629], [10.025, 8.304, 2.802], [7.079, 3.166, 7.756], [1.771, 2.713, 8.842], [5.608, 5.671, 3.628], [1.917, 8.775, 4.551], [1.601, 1.079, 5.097], [6.845, 2.469, 10.081], [3.362, 6.647, 4.166], [1.998, 0.02, 8.565], [4.959, 10.154, 9.113], [6.505, 7.949, 9.547], [10.105, 0.488, 8.341], [10.377, 9.509, 0.082], [5.068, 9.686, 1.084], [6.577, 7.843, 3.007], [4.548, 4.144, 0.24], [10.393, 4.297, 4.405], [6.671, 0.989, 1.926], [0.982, 2.814, 2.776], [7.632, 4.248, 5.665], [6.631, 5.278, 10.277], [3.048, 5.762, 6.57], [6.405, 5.61, 7.69], [4.093, 7.496, 8.321], [9.927, 2.442, 9.691]], "Ti": [[3.706, 4.807, 4.201], [10.375, 7.805, 6.819], [8.283, 7.412, 2.34]]}}, "run_times": ["melt and quench on the learned potential PET-MAD-S 1.6 (with VASP's single points, to correct its pressure), 6 runs (96 to 104 atoms): 3,521 to 10,667 s each on 4 vCPUs (AMD EPYC, Intel Xeon).", "r²SCAN+rVV10 relaxation in VASP, 6 runs (96 to 104 atoms): 242 to 838 s each on 16 vCPUs (AMD EPYC, Intel Xeon).", "r²SCAN response to a field in VASP, 4 runs (96 to 104 atoms): 726 to 2,524 s each on 16 vCPUs (AMD EPYC, Intel Xeon).", "r²SCAN+rVV10 force constants in VASP, 4 runs (96 to 104 atoms): 687 to 1,705 s each on 16 vCPUs (AMD EPYC).", "r²SCAN+rVV10 elastic constants in VASP, 6 runs (96 to 104 atoms): 834 to 2,038 s each on 16 vCPUs (AMD EPYC, Intel Xeon).", "HSE06 levels in VASP, 4 runs (96 to 104 atoms): 218 to 270 s each on 16 vCPUs (AMD EPYC).", "r²SCAN optical spectrum in VASP, 4 runs (96 to 104 atoms): 570 to 811 s each on 16 vCPUs (AMD EPYC, Intel Xeon)."]}